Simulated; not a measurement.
{"material": "amorphous As₅₀Te₅₀", "family": "infrared chalcogenide glasses", "design": {"base": "Te", "second": "As", "second_percent": 50, "third": null, "third_percent": 0, "fourth": null, "fourth_percent": 0}, "nominal_atomic_percent": {"As": 50.0, "Te": 50.0}, "method": "One cell of this glass, which learned potentials quenched from the melt and DFT then relaxed. One cell's values scatter about the glass's. The melts were cooled under a load, which was chosen to bring six trial glasses near their measured densities. So fast a quench leaves more disorder than a real glass has, and the composition may really crystallise or unmix. VASP then calculated the cells in r²SCAN+rVV10 at one k-point, without spin. A cell counts as relaxed if no force is over 0.15 eV/Å. A learned potential proposes how the ions follow a strain or a field, and directions in which it slides are pinned. That can leave one cell's modulus a fifth too high. The moduli are Voigt's averages, an upper bound. Neighbours are counted within 0.4 Å of the sum of their covalent radii but not across four-membered rings, and their means are over the atoms. The mean bond length averages each kind of bond's median. The formation energy is from the elements' crystals and molecules, whose runs had their own cutoff and k-meshes, with no correction. The electrons' responses are plain r²SCAN's. The spectrum is of independent electrons on a finer mesh, with the empty bands raised by HSE06's shift. Tauc's line is fitted where α is 100,000 to 400,000 per cm. The index is at 1550 nm, from that spectrum alone. The index leaves out the defects' absorption, below the Tauc gap or under 0.25 eV in r²SCAN. A nearly gapless cell's index can be a fifth from the others'.", "check_against_measurements": {"summary": "Against measurements on chalcogenide films and glasses, this method's mean error, and its root-mean-square error in a change, were: density 3% low and 4% (32 cases, and 1 with no value); Young's modulus 14% low and 20% (32 cases); index 7% high and 11% (18 cases); dielectric constant κ 4% high and 24% (8 cases, and 2 with no value); Tauc gap 22% low and 29% (27 cases). Over amorphous materials of all sorts, they were 1% high and 2% for 50 bond lengths, and 1% high and 13% for 53 coordination numbers. Between like materials the Tauc gap did no better than predicting no change. There were too few cases to judge dielectric constant κ. No formation energy or thermal conductivity was compared.", "properties": {"density": {"bar": "met", "least_change_taken_as_resolved": "10%"}, "Young's modulus": {"bar": "missed, with an error in a change of 20%, against a bar of 13% and 44% for predicting no change", "least_change_taken_as_resolved": "22%"}, "refractive index": {"bar": "missed, with an error in a change of 11%, against a bar of 3.5% and 22% for predicting no change", "least_change_taken_as_resolved": "13%"}, "mean bond length": {"bar": "missed, with an error in a change of 2.7% among films, against a bar of 2% and 22% for predicting no change", "least_change_taken_as_resolved": "4%"}, "mean coordination number": {"bar": "missed, with an error in a change of 13% (15% among films), against a bar of 10% and 69% for predicting no change", "least_change_taken_as_resolved": "17%"}}, "failed": {"Tauc gap, between like materials": "an error in a change of 29%, against a bar of 9% and 24% for predicting no change"}}, "atoms_in_the_cell": {"As": 50, "Te": 50}, "density_g_per_cm3": 5.322, "youngs_modulus_gpa": 19.574, "mean_coordination": 2.54, "mean_bond_length_angstrom": 2.631, "formation_energy_ev_per_atom": 0.123, "refractive_index": 4.476, "tauc_gap_ev": 0.72, "bulk_modulus_gpa": 15.35, "shear_modulus_gpa": 7.602, "electronic_dielectric_constant": 16.022, "hse06_gap_between_levels_at_gamma_ev": 0.868, "failures": [], "structure_from_the_learned_potential": {"cubic_cell_side_angstrom": 14.47, "positions_angstrom": {"As": [[8.97, 6.545, 5.556], [12.72, 3.838, 9.9], [7.887, 13.572, 13.829], [2.186, 4.728, 13.667], [4.31, 4.807, 11.562], [14.183, 8.601, 10.757], [12.591, 2.111, 4.811], [14.158, 2.662, 1.508], [9.191, 1.138, 13.25], [11.034, 2.655, 8.523], [0.468, 8.757, 8.45], [0.692, 8.293, 5.623], [1.89, 14.111, 12.375], [8.102, 13.829, 7.408], [2.177, 11.842, 8.264], [5.891, 0.284, 12.96], [7.248, 8.298, 5.148], [3.421, 1.428, 11.635], [12.476, 2.224, 14.221], [10.889, 10.067, 10.552], [10.536, 8.667, 3.653], [7.654, 0.117, 9.742], [11.261, 3.655, 6.25], [8.655, 6.522, 12.516], [10.217, 7.131, 1.72], [1.986, 0.583, 8.74], [12.852, 10.923, 13.623], [3.263, 6.911, 10.769], [7.252, 2.194, 12.095], [10.833, 3.99, 11.492], [3.848, 14.222, 1.589], [5.74, 12.772, 2.289], [13.396, 8.295, 1.975], [8.292, 11.431, 7.994], [1.808, 2.615, 10.123], [4.577, 9.413, 2.416], [5.584, 5.817, 13.431], [8.352, 9.695, 3.437], [3.039, 8.978, 6.058], [0.746, 3.859, 6.664], [11.914, 7.923, 9.907], [12.53, 3.804, 2.994], [5.598, 1.352, 0.851], [14.209, 11.058, 8.118], [5.282, 3.06, 2.954], [3.963, 5.458, 0.796], [7.509, 14.405, 1.679], [3.46, 12.975, 13.95], [14.171, 10.573, 5.69], [2.837, 9.451, 8.495]], "Te": [[6.5, 4.901, 10.093], [11.608, 9.16, 7.579], [6.453, 7.472, 8.995], [11.268, 6.269, 12.774], [2.262, 11.778, 11.009], [13.203, 11.536, 11.052], [10.393, 10.164, 13.254], [10.92, 0.418, 3.606], [1.112, 4.634, 4.203], [7.246, 4.694, 6.439], [8.131, 12.173, 10.657], [9.718, 4.845, 9.227], [9.166, 5.297, 3.248], [0.313, 14.405, 5.285], [5.797, 10.657, 7.71], [5.539, 11.63, 4.991], [7.307, 3.904, 14.139], [2.329, 5.503, 8.072], [6.054, 10.739, 0.637], [8.471, 2.475, 5.248], [13.919, 1.736, 11.01], [1.251, 8.802, 3.077], [5.847, 7.222, 3.186], [0.733, 6.129, 11.176], [14.066, 8.552, 13.897], [13.958, 0.377, 8.004], [1.46, 11.672, 0.602], [5.032, 2.451, 8.203], [10.785, 0.237, 11.419], [12.471, 14.058, 14.112], [2.59, 2.157, 14.107], [1.839, 12.07, 5.068], [10.715, 13.701, 7.77], [4.185, 8.724, 12.548], [7.998, 7.707, 0.327], [10.557, 2.814, 1.481], [8.189, 8.693, 10.935], [4.06, 6.536, 6.185], [3.065, 7.971, 0.529], [13.071, 5.555, 6.419], [14.288, 13.524, 1.842], [5.234, 11.72, 11.049], [5.084, 14.158, 9.235], [11.963, 10.512, 2.432], [2.735, 2.532, 3.159], [3.018, 1.472, 6.512], [14.462, 5.13, 0.619], [11.425, 12.589, 5.31], [6.082, 1.204, 4.586], [8.404, 11.976, 4.814]]}}, "structure_relaxed_by_dft": {"cubic_cell_side_angstrom": 14.674, "positions_angstrom": {"As": [[8.889, 6.571, 5.501], [13.059, 3.779, 10.187], [7.931, 13.607, 14.354], [2.158, 4.688, 13.919], [4.292, 4.97, 11.619], [14.576, 8.766, 10.808], [12.72, 2.278, 4.939], [14.341, 2.815, 1.793], [9.064, 1.112, 13.86], [11.457, 2.498, 8.765], [0.493, 8.796, 8.452], [0.442, 8.239, 5.344], [2.078, 14.196, 12.589], [8.502, 13.759, 7.173], [1.833, 12.029, 7.73], [5.928, 14.47, 13.214], [7.171, 8.34, 5.066], [3.463, 1.509, 11.993], [12.805, 2.326, 14.563], [11.459, 10.552, 10.469], [10.586, 8.579, 3.522], [8.293, 0.508, 9.234], [11.448, 3.706, 6.562], [8.813, 6.716, 12.468], [10.21, 6.914, 1.691], [2.118, 0.522, 8.864], [13.002, 11.181, 13.785], [3.272, 7.14, 10.975], [7.272, 1.82, 12.273], [11.2, 3.996, 11.868], [3.736, 14.283, 1.885], [5.666, 12.797, 2.505], [13.405, 8.397, 1.743], [8.453, 11.54, 8.282], [1.881, 2.533, 10.338], [4.499, 9.398, 2.424], [5.604, 5.837, 13.525], [8.37, 9.597, 3.302], [2.784, 9.06, 5.777], [0.881, 3.848, 6.892], [12.25, 8.19, 10.033], [12.622, 4.041, 3.168], [5.475, 1.275, 1.191], [14.21, 11.06, 8.1], [5.48, 2.832, 3.189], [3.999, 5.494, 0.73], [7.405, 14.477, 1.967], [3.537, 13.135, 14.339], [13.524, 10.177, 5.91], [2.772, 9.746, 8.143]], "Te": [[6.44, 5.278, 10.16], [11.776, 8.799, 7.352], [6.374, 7.981, 9.166], [11.426, 6.583, 12.72], [2.996, 12.246, 11.137], [13.611, 11.906, 11.326], [10.565, 10.491, 12.976], [10.996, 0.669, 3.718], [1.279, 4.644, 4.441], [7.254, 4.841, 6.728], [8.931, 12.968, 10.574], [9.728, 4.267, 9.693], [8.965, 5.2, 3.249], [0.434, 0.124, 5.326], [5.89, 11.004, 8.174], [5.722, 11.773, 5.189], [7.175, 3.757, 14.09], [2.391, 5.682, 8.199], [6.071, 10.806, 0.801], [8.541, 2.557, 5.665], [14.232, 1.699, 11.285], [0.938, 9.25, 2.973], [5.737, 7.194, 3.149], [0.822, 6.36, 11.57], [14.157, 8.776, 13.948], [14.298, 0.315, 8.041], [1.316, 11.873, 0.478], [4.934, 2.844, 8.394], [10.941, 0.439, 12.192], [12.645, 14.378, 14.622], [2.497, 2.157, 14.401], [1.6, 12.209, 5.098], [11.112, 13.519, 7.52], [4.318, 8.867, 12.793], [8.198, 7.77, 0.185], [10.8, 3.168, 1.446], [8.426, 8.93, 10.97], [3.989, 6.714, 6.23], [3.054, 8.037, 0.474], [13.334, 5.488, 6.743], [14.664, 13.736, 2.049], [5.913, 12.474, 11.404], [5.658, 0.26, 9.32], [11.757, 10.414, 2.046], [2.83, 2.602, 3.293], [3.08, 1.587, 6.645], [0.148, 5.208, 0.849], [11.774, 12.904, 4.902], [6.265, 1.104, 5.015], [8.514, 11.878, 4.681]]}}, "run_times": ["melt and quench on a learned NEP in LAMMPS, and an anneal on PET-MAD-S 1.6, 6 runs (100 atoms): 761 to 1,036 s each on 4 vCPUs (AMD EPYC, Intel Xeon).", "r²SCAN+rVV10 relaxation in VASP, 6 runs (100 atoms): 620 to 1,695 s each on 16 vCPUs (AMD EPYC, Intel Xeon).", "r²SCAN response to a field in VASP, with no result, 3 runs: 53 to 71 s each on 16 vCPUs (Intel Xeon).", "r²SCAN+rVV10 elastic constants in VASP, 6 runs (100 atoms): 675 to 1,159 s each on 16 vCPUs (AMD EPYC, Intel Xeon).", "HSE06 levels in VASP, 4 runs (100 atoms): 166 to 1,042 s each on 16 vCPUs (AMD EPYC, Intel Xeon).", "r²SCAN optical spectrum in VASP, 4 runs (100 atoms): 416 to 892 s each on 16 vCPUs (AMD EPYC, Intel Xeon).", "r²SCAN response to a field in VASP (100 atoms): 1,526 s on 16 vCPUs (Intel Xeon).", "r²SCAN+rVV10 force constants in VASP (100 atoms): 471 s on 16 vCPUs (AMD EPYC)."]}